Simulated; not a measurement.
{"formula": "CaAgBi", "space_group": "P6_3mc", "property": "orbital make-up of the electronic states", "method": {"name": "r²SCAN+rVV10, with Löwdin's projections of the states", "program": "our DFT code", "known_error": "In our tests on 61 crystals, our DFT code and VASP agreed within 0.05 eV on a centre and 1 point on a share nine times in ten, but another choice of orbitals often changes a share by 10 to 60% of itself, and typically moves a centre by 0.1 eV, or by 0.3 for an early metal's d and 0.7 for a metal's p."}, "notes": ["Our DFT code projects the states on free atoms' orbitals, made orthogonal by Löwdin's method, and our own script averages over energy, so counts and shares are approximate.", "A shell's centre is the mean energy of the middle 80% of its filled states, over all its element's atoms, and its marks are the means around their 10% and 90% points. Its count includes its share of the bonds, so a formally empty shell has one too.", "Energies are from the valence-band top, and states are counted down to −12 eV, or −17 for Bi 6s and Bi 6p. A shell may have gaps between its marks, so its centre is a mean and needn't be a level. Weight in a distant band can pull a mark far out, and the centre too.", "The shares of the highest filled and the lowest empty state are means over any states that are degenerate with them. Those within 0.3 eV can differ, since a flatter band nearby can outweigh that state.", "The rest of the states lies in shells that aren't named, such as most elements' outer s, or in no orbital, as between the atoms. Most metals' empty p shells aren't projected on, so their neighbours' counts and shares take in part of that weight.", "The empty d shell of Ca is projected on for the shares, and not for the counts.", "The d shell of Ca is wide enough to take in part of the neighbours' states, so its weight in the filled states can be too high.", "These states are calculated without spin–orbit coupling, which would split Bi 6p, and could mix or swap the make-up of the band edges."], "caution": "The crystal's structure or ground state is in some doubt; see the notes after the results.", "values": {"filled_shells": {"Ag 4d": {"electrons_per_atom": 9.9, "centre_eV": -5.6, "lower_mark_eV": -6.0, "upper_mark_eV": -4.8}, "Bi 6s": {"electrons_per_atom": 1.8, "centre_eV": -11.69, "lower_mark_eV": -12.0, "upper_mark_eV": -8.5}, "Bi 6p": {"electrons_per_atom": 4.5, "centre_eV": -2.98, "lower_mark_eV": -5.7, "upper_mark_eV": -1.4}}, "shares_within_0.3_eV_of_the_valence_band_top_percent": {"Bi 6p": 75, "Ca 3d": 13, "Ag 4d": 9, "the rest": 3}, "shares_within_0.3_eV_of_the_conduction_band_bottom_percent": {"Ca 3d": 45, "Bi 6p": 14, "Ag 4d": 4, "Bi 6s": 3, "the rest": 33}, "shares_of_the_highest_filled_state_percent": {"Bi 6p": 81, "Ag 4d": 9, "Ca 3d": 7, "the rest": 3}, "shares_of_the_lowest_empty_state_percent": {"Bi 6p": 69, "Ca 3d": 9, "Ag 4d": 9, "Bi 6s": 5, "the rest": 8}}, "structure": {"cell": {"a": 4.826, "c": 7.762}, "sites": [["Ca", "2a", 0, 0, 0], ["Ag", "2b", "1/3", "2/3", 0.1833], ["Bi", "2b", "1/3", "2/3", 0.7842]], "relaxed_in": "r²SCAN+rVV10", "starting_structure": "a calculated one from the Materials Project"}, "ground_state": {"method": "r²SCAN+rVV10", "program": "our DFT code", "energy_above_hull_meV_per_atom": 0, "magnetic_order": "none"}, "notes_on_the_results": {"notes": ["The remaining notes are on the crystal's structure and ground state.", "In r²SCAN+rVV10, a gap as narrow as this crystal's is often half the real one, or less."]}, "run_times": {"this_property": ["Our DFT code, r²SCAN+rVV10 single point with density of states, 2 runs (6 atoms, 196 k-points, 1,183-point k-mesh for the density of states): 8 to 9 s each on 16 vCPUs (AMD EPYC).", "Of these, the runs added for the analysis of the shells used 2.4 vCPU-minutes.", "Of these, the runs added for the analysis of the band edges used 2.1 vCPU-minutes."]}}